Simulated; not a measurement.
{"formula": "SnVSbO6", "space_group": "P-31c", "property": "Bader charges", "method": {"name": "r²SCAN+U (U = 1 eV on V), with Bader's analysis of the density", "program": "our DFT code", "known_error": "In our tests on over 100 crystals, our DFT code's and VASP's mean charges of an element differed by 0.01 e in the median, and by about 0.3 e at most, in perchlorates, where our DFT code's match a calculation with all the electrons."}, "notes": ["A Bader charge is not an oxidation state: in a salt it's usually smaller, and in an alloy it also counts how the atoms share the space.", "Our own script averages the atoms' charges, and gives any maximum of the density on a bond between two like atoms of a non-metal or metalloid to those atoms.", "The values leave out spin–orbit coupling.", "The remaining notes are on the crystal's structure and ground state.", "In our tests on oxides, the gap in r²SCAN with a U missed measured ones by 0.5 eV on average, and was about as often too wide as too narrow.", "r²SCAN+U can choose the wrong magnetic order, or give one to a crystal that really has none."], "caution": "The crystal's structure or ground state is in some doubt; see the notes after the results.", "values": {"mean_charges_e": {"Sn": 2.63, "V": 1.98, "Sb": 3.08, "O": -1.28}, "mean_basin_volumes_Å3": {"Sn": 10.2, "V": 7.7, "Sb": 8.8, "O": 12.4}}, "structure": {"cell": {"a": 5.124, "c": 8.873}, "sites": [["Sn", "2b", 0, 0, 0], ["V", "2c", "1/3", "2/3", 0.25], ["Sb", "2d", "2/3", "1/3", 0.25], ["O", "12i", 0.0036, 0.3424, 0.6301]], "relaxed_in": "r²SCAN+U (U = 1 eV on V)", "starting_structure": "a calculated one from the Alexandria database"}, "ground_state": {"method": "r²SCAN+U", "program": "our DFT code", "energy_above_hull_meV_per_atom": 81, "magnetic_order": "antiferromagnetic"}, "notes_on_the_results": {"notes": ["The remaining notes are on the crystal's structure and ground state.", "Another structure of this formula, one built by analogy with a form of CrSnSbO₆, in space group P4_2nm, lies 81 meV per atom below the crystal."]}, "run_times": {"this_property": ["Our DFT code, r²SCAN+U single point with Bader charges (36 atoms, 160 k-points, spin-polarised): 75 s on 16 vCPUs (AMD EPYC)."]}}